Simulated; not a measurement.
{"formula": "CoPa2S6", "space_group": "P2_1/c", "property": "band gap", "method": {"name": "HSE06, without phonons or spin–orbit coupling, but for the values that name the coupling", "program": "dft", "known_error": "In our tests on 44 magnetic insulators of 3d metals, HSE06 missed the measured gap, mostly an edge of absorption, by 0.7 eV on average, and was usually too wide."}, "notes": ["The least direct gap is taken within one spin.", "HSE06's band edges were sought on its k-mesh, at points where the ground state's bands lie at or near their edges, and where its own levels pointed to a narrower gap. So a place that symmetry doesn't fix is usually taken from those bands, and is only rough.", "HSE06 can open a false gap in a magnetic chalcogenide, pnictide or intermetallic compound of V, Cr, Fe, Co or Ni that is really a metal, or make a real gap far too wide: in one of our tests three times the measured one.", "That is with the moments along c, and is only an estimate, since a magnet's band edges may be other states in the two methods.", "Coordinates of k are in the reciprocal axes of the conventional cell.", "The remaining notes are on the crystal's structure and ground state.", "Few compounds of Pa have been made, so a missing competing phase is likelier than usual.", "r²SCAN can choose the wrong magnetic order, or give one to a crystal that really has none."], "structure": {"cell": {"a": 5.93, "b": 7.01, "c": 10.291, "beta": 124.49}, "sites": [["Co", "2a", 0, 0, 0], ["Pa", "4e", 0.191, 0.1288, 0.7456], ["S", "4e", 0.0961, 0.18, 0.4403], ["S", "4e", 0.2768, 0.6625, 0.4475], ["S", "4e", 0.3803, 0.029, 0.2485]], "relaxed_in": "r²SCAN", "starting_structure": "a calculated one from the Alexandria database"}, "values": {"band_gap_eV": 1.06, "gap_type": "indirect", "valence_top_at": "Γ", "conduction_bottom_at": "near k = (0.25, 0.17, −0.71)", "least_direct_gap_eV": 1.22, "least_direct_gap_at": "Γ", "band_gap_with_spin_orbit_eV": 1.02}, "ground_state": {"method": "r²SCAN", "program": "dft", "energy_above_hull_meV_per_atom": 0, "band_gap_eV": 0.44, "band_gap_with_spin_orbit_eV": 0.4, "magnetic_order": "ferromagnetic"}, "notes_on_the_results": {"notes": ["Both edges belong to the majority spin.", "The gap with spin–orbit coupling is HSE06's, less the 0.04 eV that the coupling takes from the gap in r²SCAN on this structure.", "The coupling changes the ground state's gap by at most a third, and on average narrows its direct gaps by under a third of the least one, so the bands are taken not to be inverted by it."]}, "run_times": {"this_property": ["HSE06 single point with band energies (18 atoms, 24 k-points, bands at 11 k-points, spin-polarised): 10 min on 16 vCPUs (Intel Xeon)."]}}